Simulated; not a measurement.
{"formula": "Zn2Se3O8", "space_group": "C2/c", "property": "spin–orbit splittings at the band edges", "method": {"name": "r²SCAN with spin–orbit coupling", "program": "dft", "known_error": "In our tests on 11 semiconductors with no atom heavier than tellurium, r²SCAN's split-off energies were typically 5% under the measured ones (in Carrier and Wei, arXiv:cond-mat/0403409), while its gaps are usually too narrow, and its spin splittings have had only one test against measurement (Sakano et al., arXiv:1205.3005)."}, "notes": ["The bands, and so the gap, were made self-consistent with spin–orbit coupling, with no atom moved.", "The crystal has an inversion, which with time reversal keeps every level twofold, so no band's spins are split.", "Coordinates of k are in the reciprocal axes of the conventional cell.", "The remaining notes are on the crystal's structure and ground state.", "The gap in r²SCAN is typically 20 to 30% too narrow, by our tests."], "structure": {"cell": {"a": 12.922, "b": 5.161, "c": 11.621, "beta": 101.7}, "sites": [["Zn", "8f", 0.2303, 0.176, 0.3526], ["Se", "4e", 0, 0.9059, 0.25], ["Se", "8f", 0.1448, 0.1531, 0.0674], ["O", "8f", 0.0763, 0.1039, 0.3457], ["O", "8f", 0.1091, 0.1157, 0.6403], ["O", "8f", 0.2016, 0.3413, 0.1858], ["O", "8f", 0.2463, 0.4943, 0.4604]], "relaxed_in": "r²SCAN", "starting_structure": "a guess, made by putting other elements into another crystal's structure, and relaxing or resizing it with learned potentials"}, "values": {"r²SCAN_gap_without_the_coupling_eV": 4.26, "r²SCAN_gap_with_the_coupling_eV": 4.25, "valence_top_at": "zone-boundary point k = (1, 0, 0)", "conduction_bottom_at": "near k = (0, 0.4, 0)", "valence_spin_splitting_meV": 0, "valence_spin_splitting_coefficient_α_eV_Å": 0, "conduction_spin_splitting_meV": 0, "conduction_spin_splitting_coefficient_α_eV_Å": 0}, "ground_state": {"method": "r²SCAN", "program": "dft", "energy_above_hull_meV_per_atom": 16, "magnetic_order": "none"}, "notes_on_the_results": {"notes": ["Without the coupling, neither edge is a threefold level that lies clear of the other bands, so no split-off energy is given."]}, "run_times": {"this_property": ["r²SCAN+SOC single point with band energies (26 atoms, 30 k-points, with a search for the band edges over many further k-points): 33 s on 16 vCPUs (AMD EPYC)."]}}